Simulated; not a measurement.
{"formula": "YOF", "space_group": "P2_1/c", "property": "point defect", "of": {"defect": "Zr on Y's site"}, "method": {"name": "HSE06 supercell at one k-point, with the atoms held where r²SCAN left them after a search in PBEsol, and corrected for its size", "program": "VASP 6.6.1, with our DFT code for the band gap and the permittivities, and pydefect 0.10.1 for the correction", "known_error": "Twenty donors' levels were 0.13 eV from measured ones on average, but the eight deeper than 0.1 eV were 0.3 off and the worst 1.2."}, "notes": ["Charges from +1 to −3 were calculated, in a supercell of 72 atoms whose images lie 10.2 Å apart. There, at one mean-value k-point, away from Γ, VASP relaxed 20 defect structures with PBEsol, and then, with r²SCAN, the best at each charge that the defect held. A relaxation stops, often at its first step in the second functional, once it is predicted to gain under 4 meV more in the first or 8 meV in the second, and that gain is counted. One that runs out of steps may have up to 50 meV left. The size correction (after Kumagai and Oba) uses a static permittivity of 7.5 to 11.3 by axis.", "VASP then ran HSE06 on five of the defect's structures and on the perfect cell, with the atoms held. Those are the states that were stable in r²SCAN or might become so, with any other spin that lay lowest in PBEsol but that neither of the two could hold, and the hybrid hasn't tested any other charge. The valence-band top is the perfect cell's highest level, moved by r²SCAN's step from its k-point to the true top, and the gap of 6.7 eV is HSE06's by our DFT code.", "Each charge's spin was chosen at a k-point that splits degenerate levels, and in PBEsol unless another came close there, so a higher one may be the true one. Only the nearest neighbours are listed, so longer bonds may be left out.", "The remaining notes are on the crystal's structure and ground state.", "The gap in r²SCAN is typically 20 to 30% too narrow, by our tests."], "structure": {"cell": {"a": 5.607, "b": 5.502, "c": 5.596, "beta": 99.7}, "sites": [["Y", "4e", 0.1953, 0.0245, 0.2863], ["O", "4e", 0.036, 0.7478, 0.51], ["F", "4e", 0.4468, 0.1868, 0.6422]], "relaxed_in": "r²SCAN", "starting_structure": "a calculated one from the Alexandria database"}, "values": {"host_band_gap_eV": 6.66, "stable_charges": [1, 0, -1, -2, -3], "transition_levels": [{"charges": "+1/0", "above_valence_band_eV": 5.42, "below_conduction_band_eV": 1.24}, {"charges": "0/-1", "above_valence_band_eV": 6.09, "below_conduction_band_eV": 0.57}, {"charges": "-1/-2", "above_valence_band_eV": 6.5, "below_conduction_band_eV": 0.16}, {"charges": "-2/-3", "above_valence_band_eV": 6.6, "below_conduction_band_eV": 0.06}]}, "ground_state": {"method": "r²SCAN", "program": "our DFT code", "energy_above_hull_meV_per_atom": 6, "magnetic_order": "none"}, "notes_on_the_results": {"notes": ["As the Fermi level rises through the gap, the defect's charge goes from +1 to 0, then −1, then −2, then −3. (+1/0) lies 5.42 eV above the valence-band top and 1.24 eV below the conduction-band bottom. (0/−1) lies 6.09 eV above the valence-band top and 0.57 eV below the conduction-band bottom. (−1/−2) lies 6.50 eV above the valence-band top and 0.16 eV below the conduction-band bottom. (−2/−3) lies 6.60 eV above the valence-band top and 0.06 eV below the conduction-band bottom.", "Counting from the valence-band top, the study from r²SCAN's energies, in the same gap, has (+1/0) at 5.37 eV; (0/−1) at 6.02 eV; (−1/−2) at 6.27 eV; (−2/−3) at 6.52 eV.", "At a charge of +1, it has 4 O at 2.07 to 2.13 Å and 3 F at 2.20 to 2.34 Å, where Y had 4 O at 2.23 to 2.28 Å and 3 F at 2.30 to 2.41 Å. At a charge of 0, with one unpaired electron and 73% of the atoms' spin on one Zr, it has 4 O at 2.10 to 2.18 Å and 3 F at 2.33 to 2.44 Å, where Y had 4 O at 2.23 to 2.28 Å and 3 F at 2.30 to 2.41 Å. At a charge of −1, it has 4 O at 2.07 to 2.15 Å and 1 F at 2.48 Å, where Y had 4 O at 2.23 to 2.28 Å and 3 F at 2.30 to 2.41 Å (of which 2 F are now 2.57 to 2.70 Å away), and lies 0.3 Å off the site. At a charge of −2, with one unpaired electron and 50% of the atoms' spin on one Zr and one Y, it has 4 O at 2.11 to 2.17 Å and 1 F at 2.36 Å, where Y had 4 O at 2.23 to 2.28 Å and 3 F at 2.30 to 2.41 Å (of which 2 F are now 2.63 to 3.53 Å away), and one F atom has moved 1.6 Å away from the defect's site. At a charge of −3, it has 4 O at 2.10 to 2.14 Å and 1 F at 2.38 Å, where Y had 4 O at 2.23 to 2.28 Å and 3 F at 2.30 to 2.41 Å (of which 2 F are now 2.72 to 3.45 Å away), and lies 0.3 Å off the site, and one F atom has moved 1.5 Å away from the defect's site.", "Where Zr has a partly filled d or f shell, its levels are less sure, since its structures and spins come from semilocal functionals, and a hybrid too can misplace such a shell. That near the conduction-band bottom, and at so high a charge, (−1/−2) and (−2/−3) may not lie in the gap at all, given the error of the correction for the cell's size.", "The charge −2 is stable by only 0.05 eV, which is within this method's error, so it may not be stable at all. In the study in r²SCAN, the last electron at a charge of −1, −2 and −3 is bound hardly more deeply, if at all, than one that traps itself in the perfect crystal, which gains 0.60 eV with its self-interaction avoided. So it may belong or pass to the host, and those charges may not be stable. HSE06 often makes so wide a gap too narrow, by a few tenths of an eV or, in the widest, by over 2 eV, so levels may lie further from one edge or both than is given, and one just inside the true gap may be missed.", "The remaining notes are on the crystal's structure and ground state.", "The crystal lies 6 meV per atom above another structure of this formula, a measured one (COD 2106385) in space group R-3m."]}, "run_times": {"this_property": ["Our DFT code, r²SCAN single point (12 atoms, 60 k-points): 8 s on 4 vCPUs (AMD EPYC).", "Our DFT code, HSE06 single point with band energies (12 atoms, 36 k-points, bands at 5 k-points): 42 s on 16 vCPUs (AMD EPYC).", "Our DFT code, r²SCAN single point with band energies (12 atoms, 126 k-points, bands at 4 k-points): 10 s on 4 vCPUs (AMD EPYC).", "Our DFT code, r²SCAN DFPT Γ-point phonons, permittivity and Born charges with their ground state (12 atoms, 60 k-points, further k-points of its own for the field's response): 19 s on 16 vCPUs (AMD EPYC).", "pydefect, finite-size charge corrections, 25 runs: 2 to 3 s each on 4 vCPUs, summing to 61 s.", "Its runs, timed or not, include those on the perfect crystal, and the semilocal search for the defect's structures."]}}